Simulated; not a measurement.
{"formula": "C12H9BrCl2N2O4", "space_group": "P-1", "property": "Bader charges", "method": {"name": "r²SCAN+rVV10, with Bader's analysis of the density", "program": "our DFT code", "known_error": "In our tests on over 100 crystals, our DFT code's and VASP's mean charges of an element differed by 0.01 e in the median, and by about 0.3 e at most, in perchlorates, where our DFT code's match a calculation with all the electrons."}, "notes": ["Sites are numbered by element in the order of the structure's list, and are given only where an element's atoms differ by 0.05 e or more.", "A Bader charge is not an oxidation state: in a salt it's usually smaller, and in an alloy it also counts how the atoms share the space.", "Our own script averages the atoms' charges, and gives any maximum of the density on a bond between two like atoms of a non-metal or metalloid to those atoms.", "The remaining notes are on the crystal's structure and ground state.", "In a crystal of molecules, the gap in r²SCAN+rVV10 was typically 35 to 45% narrower than by G₀W₀ in our tests."], "structure": {"cell": {"a": 7.483, "b": 8.945, "c": 11.951, "alpha": 76.07, "beta": 77.04, "gamma": 66.21}, "sites": [["C", "2i", 0.026, 0.1621, 0.0937], ["C", "2i", 0.051, 0.0575, 0.8036], ["C", "2i", 0.0512, 0.2199, 0.7443], ["C", "2i", 0.0962, 0.9882, 0.1203], ["C", "2i", 0.1049, 0.4935, 0.2588], ["C", "2i", 0.1639, 0.7809, 0.8477], ["C", "2i", 0.308, 0.1063, 0.3665], ["C", "2i", 0.3359, 0.773, 0.5544], ["C", "2i", 0.34, 0.6644, 0.3938], ["C", "2i", 0.391, 0.8957, 0.7108], ["C", "2i", 0.4476, 0.827, 0.6097], ["C", "2i", 0.4552, 0.0635, 0.2731], ["H", "2i", 0.021, 0.5248, 0.7589], ["H", "2i", 0.1025, 0.4727, 0.3526], ["H", "2i", 0.1642, 0.0974, 0.3875], ["H", "2i", 0.2422, 0.4115, 0.2173], ["H", "2i", 0.2336, 0.7799, 0.3547], ["H", "2i", 0.2637, 0.5848, 0.4474], ["H", "2i", 0.2952, 0.2042, 0.5144], ["H", "2i", 0.4502, 0.6023, 0.3268], ["H", "2i", 0.4534, 0.008, 0.2029], ["O", "2i", 0.0973, 0.6587, 0.2079], ["O", "2i", 0.1697, 0.2454, 0.661], ["O", "2i", 0.1629, 0.7915, 0.5859], ["O", "2i", 0.4463, 0.701, 0.4628], ["N", "2i", 0.2105, 0.912, 0.7847], ["N", "2i", 0.3676, 0.1729, 0.4352], ["Br", "2i", 0.3479, 0.8554, 0.0608], ["Cl", "2i", 0.1453, 0.2828, 0.0055], ["Cl", "2i", 0.3279, 0.5834, 0.8556]], "relaxed_in": "r²SCAN+rVV10", "starting_structure": "a measured one from the Crystallography Open Database"}, "values": {"mean_charges_e": {"C": 0.55, "H": 0.13, "O": -1.19, "N": -1.33, "Br": 0.01, "Cl": -0.19}, "charges_of_unlike_sites_e": {"C1": 0.18, "C2": 0.43, "C3": 1.67, "C4": -0.03, "C5": 0.42, "C6": 0.63, "C7": 0.41, "C8": 1.64, "C9": 0.44, "C10": 0.4, "C11": 0.46, "C12": 0.0, "H1": 0.07, "H2": 0.06, "H3": 0.16, "H4": 0.07, "H5": 0.04, "H6": 0.06, "H7": 0.53, "H8": 0.06, "H9": 0.1, "O1": -1.15, "O2": -1.23, "O3": -1.23, "O4": -1.15}, "mean_basin_volumes_Å3": {"C": 8.6, "H": 6.2, "O": 16.1, "N": 11.8, "Br": 33.1, "Cl": 29.7}}, "ground_state": {"method": "r²SCAN+rVV10", "program": "our DFT code", "energy_above_hull_meV_per_atom": 327, "magnetic_order": "none"}, "notes_on_the_results": {"notes": ["The basins leave out 3% of the cell, where the density is under 0.001 electrons per bohr³."]}, "run_times": {"this_property": ["Our DFT code, r²SCAN+rVV10 single point with Bader charges (60 atoms, 60 k-points): 69 s on 16 vCPUs (Intel Xeon)."]}}